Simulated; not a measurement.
{"series": "Capture at the (-1/-2) level of Pb on a cation's site, in several hosts", "what_changes": "the host", "about": "These values are gathered from the members' own records, and the series may have further members that aren't given here. A pair of members is compared in the methods that have both. The methods disagree on it if two put it in opposite orders, each by more than any stated margin, and it's otherwise too close to tell if one is within that margin. Signs are counted likewise. A percentage is null where the mean size is within the margin. Agreement between methods doesn't show that they're right.", "quantities": [{"quantity": "the level above the valence band, in eV", "methods_and_checks": ["DFT, in supercells of 120 to 224 sites, with the screened hybrid HSE06, r²SCAN with 1/ε∞ of exact exchange (DD-r²SCAN), the middle-range hybrid HISS and plain r²SCAN. Each has its own band edges and its own curves, along the line between the two charges' minima. A small v is a vacancy. HSE06's levels passed their lab check, missing 55 measured ones, mostly in Si, Ge and GaN, by 0.13 eV on average (10% of the gap), while HISS's and r²SCAN's failed it. HSE06's differences within a host missed by 0.14 eV, nearly their own mean size, its only three in oxides were about 0.4 eV too shallow, and no gate oxide or silicon nitride was checked."], "members": [{"member": "Pb_Zr in monoclinic ZrO₂", "note": "-1 is never the stable charge.", "HSE06": 2.87, "DD-r²SCAN": 3.27, "HISS": 3.46, "r²SCAN": 2.22}, {"member": "Pb_Hf in monoclinic HfO₂", "note": "-1 is never the stable charge.", "HSE06": 3.08, "DD-r²SCAN": 3.53, "HISS": 3.68, "r²SCAN": 2.37}, {"member": "Pb_Si in β-Si₃N₄", "note": "-1 is never the stable charge. Its own record has further notes. In Pb_Si(-2), Pb has left its site.", "HSE06": 2.43, "DD-r²SCAN": 3.05, "HISS": 3.13, "r²SCAN": 1.67}, {"member": "Pb_Si in α-quartz SiO₂", "note": "Its own record has further notes.", "HSE06": 4.98, "DD-r²SCAN": 6.73, "HISS": 5.7, "r²SCAN": 4.16}], "agreement": {"margin": 0.03, "all methods": {"on_each_member's_sign": {"agree": 4, "disagree": 0}, "on_each_pair's_order": {"agree": 6, "disagree": 0}}, "DD-r²SCAN against HSE06": {"on_each_member's_sign": {"agree": 4, "disagree": 0}, "on_each_pair's_order": {"agree": 6, "disagree": 0}, "mean_difference": 0.805, "mean_absolute_difference_as_percent_of_the_mean_size": 24.1, "mean_absolute_difference_in_changes_between_members_as_percent_of_their_mean_size": 53.7}, "HISS against HSE06": {"on_each_member's_sign": {"agree": 4, "disagree": 0}, "on_each_pair's_order": {"agree": 6, "disagree": 0}, "mean_difference": 0.652, "mean_absolute_difference_as_percent_of_the_mean_size": 19.5, "mean_absolute_difference_in_changes_between_members_as_percent_of_their_mean_size": 6.2}, "r²SCAN against HSE06": {"on_each_member's_sign": {"agree": 4, "disagree": 0}, "on_each_pair's_order": {"agree": 6, "disagree": 0}, "mean_difference": -0.735, "mean_absolute_difference_as_percent_of_the_mean_size": 22.0, "mean_absolute_difference_in_changes_between_members_as_percent_of_their_mean_size": 7.1}}}, {"quantity": "the mean of the two charges' relaxation energies, in eV", "methods_and_checks": ["DFT, in supercells of 120 to 224 sites, with the screened hybrid HSE06, r²SCAN with 1/ε∞ of exact exchange (DD-r²SCAN), the middle-range hybrid HISS and plain r²SCAN. Each has its own band edges and its own curves, along the line between the two charges' minima. A small v is a vacancy. These missed their lab check: 20 in HSE06, mostly in GaN, were too large by 0.17 eV on average (53% of their mean), as an offset and not a factor, though changes within a host were good to 28%."], "members": [{"member": "Pb_Zr in monoclinic ZrO₂", "note": "-1 is never the stable charge.", "HSE06": 1.0, "DD-r²SCAN": 1.04, "HISS": 1.13}, {"member": "Pb_Hf in monoclinic HfO₂", "note": "-1 is never the stable charge.", "HSE06": 1.04, "DD-r²SCAN": 1.08, "HISS": 1.16, "r²SCAN": 0.94}, {"member": "Pb_Si in β-Si₃N₄", "note": "-1 is never the stable charge. Its own record has further notes. In Pb_Si(-2), Pb has left its site.", "HSE06": 1.95, "DD-r²SCAN": 2.05, "HISS": 2.13, "r²SCAN": 1.78}, {"member": "Pb_Si in α-quartz SiO₂", "note": "Its own record has further notes.", "HSE06": 1.84, "DD-r²SCAN": 2.04, "HISS": 2.01, "r²SCAN": 1.68}]}, {"quantity": "the classical barrier to capturing an electron, in eV, where the level is in the gap and the curves give one under 2.5", "methods_and_checks": ["DFT, in supercells of 120 to 224 sites, with the screened hybrid HSE06, r²SCAN with 1/ε∞ of exact exchange (DD-r²SCAN), the middle-range hybrid HISS and plain r²SCAN. Each has its own band edges and its own curves, along the line between the two charges' minima. A small v is a vacancy. These missed their lab check: half of 16 in HSE06 were 0.12 to 2.3 eV where the measured activation energy is under 0.09, so a high one doesn't show that the real capture is slow."], "members": [{"member": "Pb_Zr in monoclinic ZrO₂", "note": "-1 is never the stable charge."}, {"member": "Pb_Hf in monoclinic HfO₂", "note": "-1 is never the stable charge."}, {"member": "Pb_Si in β-Si₃N₄", "note": "-1 is never the stable charge. Its own record has further notes. In Pb_Si(-2), Pb has left its site. HSE06's is not found, as the level stops moving."}, {"member": "Pb_Si in α-quartz SiO₂", "note": "Its own record has further notes. HSE06's is not found, as the level stops moving."}]}, {"quantity": "the classical barrier to capturing a hole, in eV, where the level is in the gap and the curves give one under 2.5", "methods_and_checks": ["DFT, in supercells of 120 to 224 sites, with the screened hybrid HSE06, r²SCAN with 1/ε∞ of exact exchange (DD-r²SCAN), the middle-range hybrid HISS and plain r²SCAN. Each has its own band edges and its own curves, along the line between the two charges' minima. A small v is a vacancy. These missed their lab check: half of 16 in HSE06 were 0.12 to 2.3 eV where the measured activation energy is under 0.09, so a high one doesn't show that the real capture is slow."], "members": [{"member": "Pb_Zr in monoclinic ZrO₂", "note": "-1 is never the stable charge."}, {"member": "Pb_Hf in monoclinic HfO₂", "note": "-1 is never the stable charge."}, {"member": "Pb_Si in β-Si₃N₄", "note": "-1 is never the stable charge. Its own record has further notes. In Pb_Si(-2), Pb has left its site. HSE06's is 0.5 to 0.9, by where the extension begins. DD-r²SCAN's and HISS's rest on an extended curve."}, {"member": "Pb_Si in α-quartz SiO₂", "note": "Its own record has further notes. HSE06's is over 2.5."}]}]}